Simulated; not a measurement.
{"conductor": "Ru (hcp)", "fault": "I1 stacking fault on (0 0 0 1), with the vector 1/6[2 0 -2 3]", "series": ["Planar faults in Ru (hcp)", "The I1 stacking fault on (0 0 0 1), with the vector 1/6[2 0 -2 3], in hcp conductors"], "method_of_the_energies": "Plane-wave PAW DFT in our DFT code, at 0 K, without vibrations or spin–orbit coupling. The periodic cell has 20 atoms, and two faults about 21 Å apart, which an inversion makes alike. r²SCAN relaxed its atoms (to 0.015 eV/Å, on a coarser mesh, and without the program's test for saddles) and its third vector. The energies are single points on a mesh of 1,852 k-points in the whole zone, in 2 layers along the normal, with a Gaussian smearing of 0.15 eV extrapolated to none, and with the search for lower electronic states on. Those in PBEsol and RPBE are on r²SCAN's structures, scaled evenly to each method's own bulk volume. The plane waves fade out smoothly around 450 eV in r²SCAN, 450 eV in PBEsol and 450 eV in RPBE. The fault's energy is the excess over the perfect crystal, on the same k-points in the plane, so that much of their error cancels.", "method_of_the_resistance": "Landauer transmission at zero bias between two semi-infinite perfect crystals, from plane-wave PAW DFT in our DFT code, in r²SCAN, PBEsol and LAK (the meta-GGA of Lebeda, Aschebrock and Kümmel), all on one structure. The junction's potential comes from a slab of 25 atoms, with about 15 Å or more of each crystal, k-points that span 38 Å or more, a Gaussian smearing of 0.1 eV and no search for lower electronic states. The program then solved that slab again with Fermi–Dirac occupations at 300 K, on k-points that it chose for an error of 2% in the resistance (900 inequivalent ones in r²SCAN, where the table of runs counts the first run's). Each crystal's potential comes from a bulk run of its own. The plane waves fade out smoothly around 450 eV in r²SCAN, 360 eV in PBEsol and 570 eV in LAK. The conductance per area, G, is averaged over the electrons' energies at 300 K, with the atoms at rest, and is summed over 2,578 inequivalent k-points in r²SCAN, which the program refined. With G₁ and G₂ the perfect crystals' ballistic conductances, the specific resistance is 1/G − (1/G₁ + 1/G₂)/2, a formula that takes the arriving electrons' directions to be randomised. 1 fΩ m² is 10⁻¹⁵ Ω m². The junction is one fault of the periodic cell, cut midway to the next on each side, and not relaxed again.", "structure_found_by": "The crystal above a plane was moved by the vector, which has a part along the normal, so that atomic layers are missing or doubled there. r²SCAN relaxed that from a shaken start, in its smallest repeat. So it's the sharp fault, with no search for a wider or rebuilt one.", "tests": "For four faults in Cu, Ru and NiAl, a cell about 1.5 times as long, on finer meshes, changed the energy by under 1% and the resistance by under 3%. On 15 ordered grain boundaries in 11 conductors, 25 Å of each crystal in the slab changed the resistance by at most 0.5%. As a second code, SIESTA with TBtrans repeated 21 of our smaller general boundaries and faults in PBEsol, on the same structures and by the same formula. Of those, 9 had guests, and all were drawn at random. Our DFT code's whole resistance differed from SIESTA's by a median 0.9%, and by at most 19%.", "lab_check": "This method missed its lab check. Aluminium's coherent twin resisted 9 times as much as in its one measurement, in each of two programs. Stacking faults in Al and Au differed from uncertain measurements by a factor of 1.5 on average. These energies haven't been compared with measurements.", "geometry": {"r²SCAN_lattice_constants_A": [2.704, 2.704, 4.262], "further_slide_as_it_relaxed_A": 0.0}, "energy_J_m2": {"r²SCAN": 0.363, "PBEsol": 0.357, "RPBE": 0.319}, "resistance": {"r²SCAN": {"specific_resistance_fOhm_m2": 0.208, "conductance_per_fOhm_m2": 1.24, "perfect_crystal's_ballistic_conductance_per_fOhm_m2": 1.67, "percent_of_channels_reflected": 25.9, "program's_estimate_of_the_k_sum's_error_in_the_conductance_percent": 1.0}, "PBEsol": {"specific_resistance_fOhm_m2": 0.212, "conductance_per_fOhm_m2": 1.233, "perfect_crystal's_ballistic_conductance_per_fOhm_m2": 1.67, "percent_of_channels_reflected": 26.1, "program's_estimate_of_the_k_sum's_error_in_the_conductance_percent": 0.9}, "LAK": {"specific_resistance_fOhm_m2": 0.207, "conductance_per_fOhm_m2": 1.247, "perfect_crystal's_ballistic_conductance_per_fOhm_m2": 1.68, "percent_of_channels_reflected": 25.8, "program's_estimate_of_the_k_sum's_error_in_the_conductance_percent": 1.2}}, "its_range_across_methods_as_percent_of_their_mean": 2.2, "resistivity_that_one_such_fault_across_a_line_every_10_nm_would_add_uOhm_cm": {"r²SCAN": 2.08, "PBEsol": 2.12, "LAK": 2.07}, "copper_by_the_same_methods": {"of": "the mean of six asymmetric high-angle grain boundaries", "specific_resistance_fOhm_m2": {"r²SCAN": 0.185, "PBEsol": 0.184, "LAK": 0.19}, "this_one's_over_that": {"r²SCAN": 1.1, "PBEsol": 1.2, "LAK": 1.1}}, "the_fault": {"about": "In r²SCAN, against the perfect crystal with as many atoms. An atom is disturbed if its dozen or so nearest neighbours lie, as a root mean square, over 0.26 Å from their places on either side.", "repeat's_area_A2": 6.3, "excess_volume_A3_per_A2": 0.04, "disturbed_atoms_per_nm2": 15.8, "thickness_of_their_layer_A": 0.0, "change_in_pairs_within_3.24_A_per_nm2": {"Ru–Ru": 0.0}, "shortest_distances_A": {"Ru–Ru": {"here": 2.62, "in_the_bulk": 2.64}}, "roomiest_hole's_distance_to_its_atoms_A": {"here": 1.9, "in_the_bulk": 1.89}}, "structure": {"repeat_in_the_plane_A": [[2.7041, 0.0, 0.0], [1.3521, 2.3418, 0.0]], "lower_crystal": {"fills_the_heights_below_A": 0.0, "vectors_A": [[-1.352, 2.3418, 0.0], [-1.3521, -2.3418, 0.0], [0.0, 0.0, 4.2623]], "atoms_A": [["Ru", 1.352, 1.561, -1.066], ["Ru", 1.352, 3.122, 1.066]]}, "atoms_between_A": [["Ru", 2.704, 0.78, 1.063], ["Ru", 1.352, 1.561, 3.193], ["Ru", 2.705, 0.78, 5.333], ["Ru", 1.353, 1.561, 7.466], ["Ru", 2.704, 0.78, 9.573], ["Ru", 1.352, 1.561, 11.744], ["Ru", 1.351, 0.0, 13.912], ["Ru", 1.351, 1.561, 16.019], ["Ru", 1.351, 0.0, 18.154], ["Ru", 1.351, 1.562, 20.292]], "upper_crystal": {"fills_the_heights_above_A": 21.355, "vectors_A": [[-1.352, 2.3418, 0.0], [-1.3521, -2.3418, 0.0], [0.0, 0.0, 4.2623]], "atoms_A": [["Ru", 1.351, 0.001, 18.158], ["Ru", 1.351, 1.562, 20.289]]}}, "run_times": ["r²SCAN relaxation of the bulk, in our DFT code (2 atoms): 11 s on 16 vCPUs (AMD EPYC).", "r²SCAN relaxation of the faulted cell, in our DFT code (20 atoms): 28 s on 16 vCPUs (AMD EPYC).", "r²SCAN single points of the grains' perfect crystals, in our DFT code, 2 runs (2 atoms): 8 to 14 s each on one H200.", "r²SCAN single point of the bicrystal, in our DFT code (20 atoms): 208 s on 32 vCPUs (AMD EPYC).", "PBEsol relaxation of the bulk, in our DFT code (2 atoms): 8 s on 16 vCPUs (AMD EPYC).", "PBEsol single point of the bicrystal, in our DFT code (20 atoms): 122 s on 32 vCPUs (AMD EPYC).", "PBEsol single points of the grains' perfect crystals, in our DFT code (2 atoms): 15 s on one H200.", "RPBE relaxation of the bulk, in our DFT code (2 atoms): 9 s on 16 vCPUs (AMD EPYC).", "RPBE single point of the bicrystal, in our DFT code (20 atoms): 124 s on 32 vCPUs (AMD EPYC).", "RPBE single points of the grains' perfect crystals, in our DFT code (2 atoms): 12 s on one H200.", "r²SCAN transmission in our DFT code (25 atoms): 56 s on one H200.", "PBEsol transmission in our DFT code (25 atoms): 39 s on one H200.", "LAK transmission in our DFT code (25 atoms): 75 s on one H200."]}